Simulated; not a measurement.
{"series": "Ions by the loss of vinyl from M(vinyl)3, in the gas", "what_changes": "the central atom, M", "about": "These values are gathered from the members' own records, and the series may have further members that aren't given here. A pair of members is compared in the methods that have both. The methods disagree on it if two put it in opposite orders, each by more than any stated margin, and it's otherwise too close to tell if one is within that margin. Signs are counted likewise. A percentage is null where the mean size is within the margin. Agreement between methods doesn't show that they're right.", "quantities": [{"quantity": "the threshold at 0 K of dissociative attachment, with the electron on what is lost, in eV", "methods_and_checks": ["A threshold is the least energy that an electron has to bring for the parts at rest, with no barrier or resonance calculated, and a negative one means that the step gives out energy. Single points in PySCF, in a triple-zeta basis with diffuse functions (quadruple zeta for CCSD(T)), on ωB97X-D3(BJ) structures, with a shared spin–orbit shift and, unless the value is vertical, zero-point energy. A member may never have been made. Each ion has the lowest form that any start reached. Other isomers weren't searched for, and may lie lower. Thresholds of attachment aren't checked against measurements."], "members": [{"member": "e⁻ + Sc(vinyl)3 → Sc(vinyl)2 + C2H3⁻", "note": "Sc(vinyl)3 has 3 further Sc–C contacts at a bonding distance (2.46, 2.47 Å) and 3 further Sc–H contacts at a bonding distance (2.18, 2.19 Å). Sc(vinyl)2 has 2 further Sc–C contacts at a bonding distance (2.46 Å) and 2 further Sc–H contacts at a bonding distance (2.16 Å).", "ωB97M-V": 2.9, "PBE0-D3(BJ)": 2.94, "r²SCAN-D4": 2.95, "B2GP-PLYP-D3(BJ)": 3.09, "CCSD(T)": 3.14}, {"member": "e⁻ + Y(vinyl)3 → Y(vinyl)2 + C2H3⁻", "note": "Y(vinyl)3 has 3 further Y–C contacts at a bonding distance (2.63, 2.64 Å) and 3 further Y–H contacts at a bonding distance (2.33, 2.35 Å). Y(vinyl)2 has 2 further Y–C contacts at a bonding distance (2.63, 2.67 Å) and 2 further Y–H contacts at a bonding distance (2.35, 2.39 Å).", "ωB97M-V": 2.89, "PBE0-D3(BJ)": 2.84, "r²SCAN-D4": 2.83, "B2GP-PLYP-D3(BJ)": 2.91, "CCSD(T)": 2.88}, {"member": "e⁻ + La(vinyl)3 → La(vinyl)2 + C2H3⁻", "note": "La(vinyl)3 has 3 further La–C contacts at a bonding distance (2.81, 2.84, 2.85 Å) and 3 further La–H contacts at a bonding distance (2.47, 2.52 Å). La(vinyl)2 has 2 further La–C contacts at a bonding distance (2.77, 2.84 Å) and 2 further La–H contacts at a bonding distance (2.46, 2.55 Å).", "ωB97M-V": 2.75, "PBE0-D3(BJ)": 2.67, "r²SCAN-D4": 2.61, "B2GP-PLYP-D3(BJ)": 2.76, "CCSD(T)": 2.67}, {"member": "e⁻ + B(vinyl)3 → B(vinyl)2 + C2H3⁻", "note": "In the reference determinant of B2GP-PLYP-D3(BJ), B(vinyl)2 is a mixture of spins (⟨S²⟩ is 0.92, against 0.75 for a pure doublet), which makes B2GP-PLYP-D3(BJ) less sure.", "ωB97M-V": 3.9, "PBE0-D3(BJ)": 3.82, "r²SCAN-D4": 3.58, "B2GP-PLYP-D3(BJ)": 4.05, "CCSD(T)": 4.04}, {"member": "e⁻ + Al(vinyl)3 → Al(vinyl)2 + C2H3⁻", "ωB97M-V": 3.35, "PBE0-D3(BJ)": 3.24, "r²SCAN-D4": 3.18, "B2GP-PLYP-D3(BJ)": 3.32, "CCSD(T)": 3.3}, {"member": "e⁻ + Ga(vinyl)3 → Ga(vinyl)2 + C2H3⁻", "ωB97M-V": 2.95, "PBE0-D3(BJ)": 3.0, "r²SCAN-D4": 2.92, "B2GP-PLYP-D3(BJ)": 3.06, "CCSD(T)": 3.05}, {"member": "e⁻ + In(vinyl)3 → In(vinyl)2 + C2H3⁻", "ωB97M-V": 2.42, "PBE0-D3(BJ)": 2.45, "r²SCAN-D4": 2.32, "B2GP-PLYP-D3(BJ)": 2.49, "CCSD(T)": 2.47}, {"member": "e⁻ + Si(vinyl)3 → Si(vinyl)2 + C2H3⁻", "ωB97M-V": 2.15, "PBE0-D3(BJ)": 2.6, "r²SCAN-D4": 2.7, "B2GP-PLYP-D3(BJ)": 2.35, "CCSD(T)": 2.27}, {"member": "e⁻ + Ge(vinyl)3 → Ge(vinyl)2 + C2H3⁻", "ωB97M-V": 1.52, "PBE0-D3(BJ)": 1.84, "r²SCAN-D4": 1.87, "B2GP-PLYP-D3(BJ)": 1.69, "CCSD(T)": 1.67}, {"member": "e⁻ + Sn(vinyl)3 → Sn(vinyl)2 + C2H3⁻", "ωB97M-V": 1.15, "PBE0-D3(BJ)": 1.33, "r²SCAN-D4": 1.33, "B2GP-PLYP-D3(BJ)": 1.2, "CCSD(T)": 1.2}, {"member": "e⁻ + P(vinyl)3 → P(vinyl)2 + C2H3⁻", "ωB97M-V": 2.44, "PBE0-D3(BJ)": 2.49, "r²SCAN-D4": 2.31, "B2GP-PLYP-D3(BJ)": 2.56, "CCSD(T)": 2.5}, {"member": "e⁻ + As(vinyl)3 → As(vinyl)2 + C2H3⁻", "ωB97M-V": 2.15, "PBE0-D3(BJ)": 2.23, "r²SCAN-D4": 2.06, "B2GP-PLYP-D3(BJ)": 2.3, "CCSD(T)": 2.24}, {"member": "e⁻ + Sb(vinyl)3 → Sb(vinyl)2 + C2H3⁻", "ωB97M-V": 2.0, "PBE0-D3(BJ)": 2.08, "r²SCAN-D4": 1.94, "B2GP-PLYP-D3(BJ)": 2.13, "CCSD(T)": 2.07}, {"member": "e⁻ + Bi(vinyl)3 → Bi(vinyl)2 + C2H3⁻", "ωB97M-V": 1.7, "PBE0-D3(BJ)": 1.8, "r²SCAN-D4": 1.66, "B2GP-PLYP-D3(BJ)": 1.83, "CCSD(T)": 1.74}], "agreement": {"margin": 0.05, "all methods": {"on_each_member's_sign": {"agree": 14, "disagree": 0}, "on_each_pair's_order": {"agree": 83, "disagree": 5, "too_close_to_tell": 3}}, "PBE0-D3(BJ) against ωB97M-V": {"on_each_member's_sign": {"agree": 14, "disagree": 0}, "on_each_pair's_order": {"agree": 84, "disagree": 2, "too_close_to_tell": 5}, "mean_difference": 0.0757, "mean_absolute_difference_as_percent_of_the_mean_size": 5.0, "mean_absolute_difference_in_changes_between_members_as_percent_of_their_mean_size": 19.6}, "r²SCAN-D4 against ωB97M-V": {"on_each_member's_sign": {"agree": 14, "disagree": 0}, "on_each_pair's_order": {"agree": 83, "disagree": 4, "too_close_to_tell": 4}, "mean_difference": -0.000714, "mean_absolute_difference_as_percent_of_the_mean_size": 6.6, "mean_absolute_difference_in_changes_between_members_as_percent_of_their_mean_size": 27.4}, "B2GP-PLYP-D3(BJ) against ωB97M-V": {"on_each_member's_sign": {"agree": 14, "disagree": 0}, "on_each_pair's_order": {"agree": 87, "disagree": 0, "too_close_to_tell": 4}, "mean_difference": 0.105, "mean_absolute_difference_as_percent_of_the_mean_size": 4.5, "mean_absolute_difference_in_changes_between_members_as_percent_of_their_mean_size": 9.5}, "CCSD(T) against ωB97M-V": {"on_each_member's_sign": {"agree": 14, "disagree": 0}, "on_each_pair's_order": {"agree": 87, "disagree": 0, "too_close_to_tell": 4}, "mean_difference": 0.0693, "mean_absolute_difference_as_percent_of_the_mean_size": 3.6, "mean_absolute_difference_in_changes_between_members_as_percent_of_their_mean_size": 11.0}}}, {"quantity": "the threshold at 0 K of dissociative ionisation, in eV", "methods_and_checks": ["A threshold is the least energy that an electron has to bring for the parts at rest, with no barrier or resonance calculated, and a negative one means that the step gives out energy. Single points in PySCF, in a triple-zeta basis with diffuse functions (quadruple zeta for CCSD(T)), on ωB97X-D3(BJ) structures, with a shared spin–orbit shift and, unless the value is vertical, zero-point energy. A member may never have been made. Each ion has the lowest form that any start reached. Other isomers weren't searched for, and may lie lower. The check that follows covers only the members that are marked as within it. On 16 measured thresholds of dissociative ionisation (of halomethanes, three hydrides and three carbonyls), ωB97M-V is off by a mean of 0.25 eV (2.1%), which passes the limit of 3% that was set beforehand, as do its trends."], "members": [{"member": "e⁻ + Sc(vinyl)3 → Sc(vinyl)2⁺ + C2H3 + 2 e⁻", "note": "Sc(vinyl)3 has 3 further Sc–C contacts at a bonding distance (2.46, 2.47 Å) and 3 further Sc–H contacts at a bonding distance (2.18, 2.19 Å).", "ωB97M-V": 9.13, "PBE0-D3(BJ)": 8.97, "r²SCAN-D4": 8.88, "B2GP-PLYP-D3(BJ)": 9.19, "CCSD(T)": 9.32}, {"member": "e⁻ + Y(vinyl)3 → Y(vinyl)2⁺ + C2H3 + 2 e⁻", "note": "Y(vinyl)3 has 3 further Y–C contacts at a bonding distance (2.63, 2.64 Å) and 3 further Y–H contacts at a bonding distance (2.33, 2.35 Å).", "ωB97M-V": 8.85, "PBE0-D3(BJ)": 8.66, "r²SCAN-D4": 8.56, "B2GP-PLYP-D3(BJ)": 8.84, "CCSD(T)": 8.92}, {"member": "e⁻ + La(vinyl)3 → La(vinyl)2⁺ + C2H3 + 2 e⁻", "note": "La(vinyl)3 has 3 further La–C contacts at a bonding distance (2.81, 2.84, 2.85 Å) and 3 further La–H contacts at a bonding distance (2.47, 2.52 Å).", "ωB97M-V": 8.17, "PBE0-D3(BJ)": 7.99, "r²SCAN-D4": 7.89, "B2GP-PLYP-D3(BJ)": 8.16, "CCSD(T)": 8.17}, {"member": "e⁻ + B(vinyl)3 → B(vinyl)2⁺ + C2H3 + 2 e⁻", "ωB97M-V": 10.77, "PBE0-D3(BJ)": 10.78, "r²SCAN-D4": 10.63, "B2GP-PLYP-D3(BJ)": 10.78, "CCSD(T)": 10.94}, {"member": "e⁻ + Al(vinyl)3 → Al(vinyl)2⁺ + C2H3 + 2 e⁻", "ωB97M-V": 10.15, "PBE0-D3(BJ)": 10.08, "r²SCAN-D4": 10.02, "B2GP-PLYP-D3(BJ)": 10.14, "CCSD(T)": 10.27}, {"member": "e⁻ + Ga(vinyl)3 → Ga(vinyl)2⁺ + C2H3 + 2 e⁻", "ωB97M-V": 9.64, "PBE0-D3(BJ)": 9.53, "r²SCAN-D4": 9.48, "B2GP-PLYP-D3(BJ)": 9.64, "CCSD(T)": 9.8}, {"member": "e⁻ + In(vinyl)3 → In(vinyl)2⁺ + C2H3 + 2 e⁻", "ωB97M-V": 9.06, "PBE0-D3(BJ)": 8.88, "r²SCAN-D4": 8.78, "B2GP-PLYP-D3(BJ)": 8.99, "CCSD(T)": 9.12}, {"member": "e⁻ + Si(vinyl)3 → Si(vinyl)2⁺ + C2H3 + 2 e⁻", "ωB97M-V": 10.56, "PBE0-D3(BJ)": 10.62, "r²SCAN-D4": 10.56, "B2GP-PLYP-D3(BJ)": 10.53, "CCSD(T)": 10.72}, {"member": "e⁻ + Ge(vinyl)3 → Ge(vinyl)2⁺ + C2H3 + 2 e⁻", "ωB97M-V": 10.07, "PBE0-D3(BJ)": 10.08, "r²SCAN-D4": 10.02, "B2GP-PLYP-D3(BJ)": 10.09, "CCSD(T)": 10.29}, {"member": "e⁻ + Sn(vinyl)3 → Sn(vinyl)2⁺ + C2H3 + 2 e⁻", "ωB97M-V": 9.58, "PBE0-D3(BJ)": 9.47, "r²SCAN-D4": 9.38, "B2GP-PLYP-D3(BJ)": 9.54, "CCSD(T)": 9.7}, {"member": "e⁻ + P(vinyl)3 → P(vinyl)2⁺ + C2H3 + 2 e⁻", "ωB97M-V": 10.48, "PBE0-D3(BJ)": 10.51, "r²SCAN-D4": 10.36, "B2GP-PLYP-D3(BJ)": 10.46, "CCSD(T)": 10.64}, {"member": "e⁻ + As(vinyl)3 → As(vinyl)2⁺ + C2H3 + 2 e⁻", "ωB97M-V": 10.2, "PBE0-D3(BJ)": 10.15, "r²SCAN-D4": 10.02, "B2GP-PLYP-D3(BJ)": 10.16, "CCSD(T)": 10.33}, {"member": "e⁻ + Sb(vinyl)3 → Sb(vinyl)2⁺ + C2H3 + 2 e⁻", "ωB97M-V": 9.88, "PBE0-D3(BJ)": 9.79, "r²SCAN-D4": 9.67, "B2GP-PLYP-D3(BJ)": 9.81, "CCSD(T)": 9.95}, {"member": "e⁻ + Bi(vinyl)3 → Bi(vinyl)2⁺ + C2H3 + 2 e⁻", "ωB97M-V": 9.39, "PBE0-D3(BJ)": 9.3, "r²SCAN-D4": 9.18, "B2GP-PLYP-D3(BJ)": 9.32, "CCSD(T)": 9.41}], "agreement": {"margin": 0.05, "all methods": {"on_each_member's_sign": {"agree": 14, "disagree": 0}, "on_each_pair's_order": {"agree": 88, "disagree": 0, "too_close_to_tell": 3}}, "PBE0-D3(BJ) against ωB97M-V": {"on_each_member's_sign": {"agree": 14, "disagree": 0}, "on_each_pair's_order": {"agree": 89, "disagree": 0, "too_close_to_tell": 2}, "mean_difference": -0.08, "mean_absolute_difference_as_percent_of_the_mean_size": 1.0, "mean_absolute_difference_in_changes_between_members_as_percent_of_their_mean_size": 11.3}, "r²SCAN-D4 against ωB97M-V": {"on_each_member's_sign": {"agree": 14, "disagree": 0}, "on_each_pair's_order": {"agree": 88, "disagree": 0, "too_close_to_tell": 3}, "mean_difference": -0.179, "mean_absolute_difference_as_percent_of_the_mean_size": 1.8, "mean_absolute_difference_in_changes_between_members_as_percent_of_their_mean_size": 11.6}, "B2GP-PLYP-D3(BJ) against ωB97M-V": {"on_each_member's_sign": {"agree": 14, "disagree": 0}, "on_each_pair's_order": {"agree": 89, "disagree": 0, "too_close_to_tell": 2}, "mean_difference": -0.02, "mean_absolute_difference_as_percent_of_the_mean_size": 0.3, "mean_absolute_difference_in_changes_between_members_as_percent_of_their_mean_size": 5.0}, "CCSD(T) against ωB97M-V": {"on_each_member's_sign": {"agree": 14, "disagree": 0}, "on_each_pair's_order": {"agree": 88, "disagree": 0, "too_close_to_tell": 3}, "mean_difference": 0.118, "mean_absolute_difference_as_percent_of_the_mean_size": 1.2, "mean_absolute_difference_in_changes_between_members_as_percent_of_their_mean_size": 8.8}}}, {"quantity": "the threshold at 0 K of dissociative attachment, with the electron on what remains, in eV", "methods_and_checks": ["A threshold is the least energy that an electron has to bring for the parts at rest, with no barrier or resonance calculated, and a negative one means that the step gives out energy. Single points in PySCF, in a triple-zeta basis with diffuse functions (quadruple zeta for CCSD(T)), on ωB97X-D3(BJ) structures, with a shared spin–orbit shift and, unless the value is vertical, zero-point energy. A member may never have been made. Each ion has the lowest form that any start reached. Other isomers weren't searched for, and may lie lower. Thresholds of attachment aren't checked against measurements."], "members": [{"member": "e⁻ + Sc(vinyl)3 → Sc(vinyl)2⁻ (rearranged) + C2H3", "note": "Sc(vinyl)3 has 3 further Sc–C contacts at a bonding distance (2.46, 2.47 Å) and 3 further Sc–H contacts at a bonding distance (2.18, 2.19 Å). Sc(vinyl)2⁻ has 2 stretched or broken Sc–H bonds (2.88, 2.91 Å). So this value isn't comparable with an intact ion's. In the reference determinant of CCSD(T), Sc(vinyl)2⁻ is a mixture of spins (⟨S²⟩ is 0.64, against 0.00 for a pure singlet), which makes CCSD(T) and B2GP-PLYP-D3(BJ) less sure.", "ωB97M-V": 3.12, "PBE0-D3(BJ)": 2.95, "r²SCAN-D4": 2.95, "B2GP-PLYP-D3(BJ)": 3.23, "CCSD(T)": 3.14}, {"member": "e⁻ + Y(vinyl)3 → Y(vinyl)2⁻ + C2H3", "note": "Y(vinyl)3 has 3 further Y–C contacts at a bonding distance (2.63, 2.64 Å) and 3 further Y–H contacts at a bonding distance (2.33, 2.35 Å).", "ωB97M-V": 2.89, "PBE0-D3(BJ)": 2.76, "r²SCAN-D4": 2.79, "B2GP-PLYP-D3(BJ)": 2.81, "CCSD(T)": 2.64}, {"member": "e⁻ + La(vinyl)3 → La(vinyl)2⁻ + C2H3", "note": "La(vinyl)3 has 3 further La–C contacts at a bonding distance (2.81, 2.84, 2.85 Å) and 3 further La–H contacts at a bonding distance (2.47, 2.52 Å). In the reference determinant of CCSD(T), La(vinyl)2⁻ is a mixture of spins (⟨S²⟩ is 0.48, against 0.00 for a pure singlet), which makes CCSD(T) less sure.", "ωB97M-V": 2.84, "PBE0-D3(BJ)": 2.68, "r²SCAN-D4": 2.48, "B2GP-PLYP-D3(BJ)": 2.75, "CCSD(T)": 2.57}, {"member": "e⁻ + B(vinyl)3 → B(vinyl)2⁻ + C2H3", "ωB97M-V": 4.07, "PBE0-D3(BJ)": 3.76, "r²SCAN-D4": 3.45, "B2GP-PLYP-D3(BJ)": 4.13, "CCSD(T)": 4.2}, {"member": "e⁻ + Al(vinyl)3 → Al(vinyl)2⁻ + C2H3", "ωB97M-V": 2.83, "PBE0-D3(BJ)": 2.74, "r²SCAN-D4": 2.68, "B2GP-PLYP-D3(BJ)": 2.87, "CCSD(T)": 2.76}, {"member": "e⁻ + Ga(vinyl)3 → Ga(vinyl)2⁻ + C2H3", "ωB97M-V": 2.33, "PBE0-D3(BJ)": 2.33, "r²SCAN-D4": 2.19, "B2GP-PLYP-D3(BJ)": 2.43, "CCSD(T)": 2.37}, {"member": "e⁻ + In(vinyl)3 → In(vinyl)2⁻ + C2H3", "ωB97M-V": 1.54, "PBE0-D3(BJ)": 1.49, "r²SCAN-D4": 1.29, "B2GP-PLYP-D3(BJ)": 1.53, "CCSD(T)": 1.5}, {"member": "e⁻ + Si(vinyl)3 → Si(vinyl)2⁻ + C2H3", "ωB97M-V": 1.97, "PBE0-D3(BJ)": 1.99, "r²SCAN-D4": 1.85, "B2GP-PLYP-D3(BJ)": 2.06, "CCSD(T)": 1.97}, {"member": "e⁻ + Ge(vinyl)3 → Ge(vinyl)2⁻ + C2H3", "ωB97M-V": 1.31, "PBE0-D3(BJ)": 1.3, "r²SCAN-D4": 1.11, "B2GP-PLYP-D3(BJ)": 1.4, "CCSD(T)": 1.36}, {"member": "e⁻ + Sn(vinyl)3 → Sn(vinyl)2⁻ + C2H3", "ωB97M-V": 0.83, "PBE0-D3(BJ)": 0.75, "r²SCAN-D4": 0.55, "B2GP-PLYP-D3(BJ)": 0.83, "CCSD(T)": 0.82}, {"member": "e⁻ + P(vinyl)3 → P(vinyl)2⁻ + C2H3", "ωB97M-V": 1.84, "PBE0-D3(BJ)": 1.7, "r²SCAN-D4": 1.45, "B2GP-PLYP-D3(BJ)": 1.8, "CCSD(T)": 1.81}, {"member": "e⁻ + As(vinyl)3 → As(vinyl)2⁻ + C2H3", "ωB97M-V": 1.6, "PBE0-D3(BJ)": 1.47, "r²SCAN-D4": 1.21, "B2GP-PLYP-D3(BJ)": 1.59, "CCSD(T)": 1.57}, {"member": "e⁻ + Sb(vinyl)3 → Sb(vinyl)2⁻ + C2H3", "ωB97M-V": 1.41, "PBE0-D3(BJ)": 1.3, "r²SCAN-D4": 1.06, "B2GP-PLYP-D3(BJ)": 1.42, "CCSD(T)": 1.38}, {"member": "e⁻ + Bi(vinyl)3 → Bi(vinyl)2⁻ + C2H3", "ωB97M-V": 1.16, "PBE0-D3(BJ)": 1.08, "r²SCAN-D4": 0.88, "B2GP-PLYP-D3(BJ)": 1.18, "CCSD(T)": 1.12}], "agreement": {"margin": 0.05, "all methods": {"on_each_member's_sign": {"agree": 14, "disagree": 0}, "on_each_pair's_order": {"agree": 86, "disagree": 2, "too_close_to_tell": 3}}, "PBE0-D3(BJ) against ωB97M-V": {"on_each_member's_sign": {"agree": 14, "disagree": 0}, "on_each_pair's_order": {"agree": 86, "disagree": 0, "too_close_to_tell": 5}, "mean_difference": -0.103, "mean_absolute_difference_as_percent_of_the_mean_size": 5.0, "mean_absolute_difference_in_changes_between_members_as_percent_of_their_mean_size": 8.9}, "r²SCAN-D4 against ωB97M-V": {"on_each_member's_sign": {"agree": 14, "disagree": 0}, "on_each_pair's_order": {"agree": 87, "disagree": 1, "too_close_to_tell": 3}, "mean_difference": -0.271, "mean_absolute_difference_as_percent_of_the_mean_size": 12.8, "mean_absolute_difference_in_changes_between_members_as_percent_of_their_mean_size": 15.1}, "B2GP-PLYP-D3(BJ) against ωB97M-V": {"on_each_member's_sign": {"agree": 14, "disagree": 0}, "on_each_pair's_order": {"agree": 87, "disagree": 1, "too_close_to_tell": 3}, "mean_difference": 0.0207, "mean_absolute_difference_as_percent_of_the_mean_size": 2.5, "mean_absolute_difference_in_changes_between_members_as_percent_of_their_mean_size": 7.2}, "CCSD(T) against ωB97M-V": {"on_each_member's_sign": {"agree": 14, "disagree": 0}, "on_each_pair's_order": {"agree": 87, "disagree": 1, "too_close_to_tell": 3}, "mean_difference": -0.0379, "mean_absolute_difference_as_percent_of_the_mean_size": 3.4, "mean_absolute_difference_in_changes_between_members_as_percent_of_their_mean_size": 10.5}}}]}